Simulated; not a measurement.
{"formula": "FeTiTe", "space_group": "F-43m", "property": "relaxed structure and formation energy", "method": {"name": "r²SCAN", "program": "dft", "known_error": "On compounds other than oxides and halides in our tests, it missed measured formation enthalpies by 0.06 eV per atom and volumes by 1.6% on average. Its competing phases and elements may have used any of our builds. Put on one zero, their energies agreed within 0.13 meV per atom in nine of ten, but about one magnetic run in fifty ended in another state."}, "notes": ["A learned potential took the relaxation's first steps, and DFT finished it. No distortion of lower symmetry was looked for, except any that an order of spins or orbitals brings, so the crystal may be unstable against one.", "The values with spin–orbit coupling rest on a further run, with no atom moved. All the others leave it out.", "The hull is built from a list of measured and predicted phases of these elements, in the same method. Most of those were relaxed by a learned potential and then loosely by DFT, which in a few left the potential's cell as it was.", "In our tests the cohesive energies of 22 transition metals missed by 0.4 eV per atom on average, and a compound carries its elements' errors in proportion.", "Our list of phases has no other structure of this formula, so none was compared.", "The relaxed crystal is itself among the listed phases, one from the Materials Project.", "The gap in r²SCAN is typically 20 to 30% too narrow, by our tests.", "r²SCAN puts the magnetic metals Cr, Fe and Co too low in energy beside many of their compounds, so this crystal's energy above the hull may be too high."], "structure": {"cell": {"a": 5.844}, "sites": [["Fe", "4a", 0, 0, 0], ["Ti", "4c", 0.25, 0.25, 0.25], ["Te", "4d", 0.75, 0.75, 0.75]], "relaxed_in": "r²SCAN", "before_relaxation": {"source": "a calculated one from the Materials Project", "space_group": "F-43m", "cell": {"a": 5.848}, "sites": [["Fe", "4a", 0, 0, 0], ["Ti", "4c", 0.25, 0.25, 0.25], ["Te", "4d", 0.75, 0.75, 0.75]]}}, "values": {"formation_energy_eV_per_atom": -0.409, "energy_above_hull_meV_per_atom": 150, "cohesive_energy_eV_per_atom": 4.28, "band_gap_eV": 1.28, "gap_is_direct": false, "least_direct_gap_eV": 1.74, "density_g_per_cm3": 7.7, "volume_Å3_per_atom": 16.63, "magnetic_order": "none", "formation_energy_with_spin_orbit_eV_per_atom": -0.399, "band_gap_with_spin_orbit_eV": 1.28, "least_direct_gap_with_spin_orbit_eV": 1.74, "dimensions_of_bonding": 3, "is_polar": false, "nearest_neighbours_Å": {"Fe–Te": 2.53, "Fe–Ti": 2.53}, "neighbours": {"Fe": "4 Ti at 2.53 Å and 4 Te at 2.53 Å [FeTe₄ tetrahedron]", "Ti": "4 Fe at 2.53 Å and 6 Te at 2.92 Å", "Te": "4 Fe at 2.53 Å and 6 Ti at 2.92 Å"}, "lowest_mixture_of_other_formulas": [{"formula": "Ti3Te4", "space_group": "C2/m", "share_of_atoms": 0.583, "formation_energy_eV_per_atom": -0.864, "structure_is_from": "the Materials Project"}, {"formula": "TiFe2", "space_group": "Fd-3m", "share_of_atoms": 0.25, "formation_energy_eV_per_atom": -0.218, "structure_is_by_analogy": true}, {"formula": "Fe", "share_of_atoms": 0.167}], "energy_above_that_mixture_meV_per_atom": 150}, "notes_on_the_results": {"notes": ["Through its 4 Te, Fe shares faces with 4 Ti, and corners with 12 Fe (Fe–Te–Fe 109°) and 12 Ti. Through its 6 Te, Ti shares faces with 4 Fe, edges with 12 Ti, and corners with 12 Fe and 6 Ti (Ti–Te–Ti 180°).", "The formation energy is relative to ferromagnetic bcc Fe, ω-Ti (lower in r²SCAN than its usual form) and trigonal Te.", "The TiFe₂ in the mixture lies 7 meV per atom below a measured form, which is in space group P6_3/mmc (COD 1539904).", "No moments survive from a start with parallel spins.", "The band gap is indirect, from L to X. The least direct gap lies at X."]}, "run_times": {"relaxation_and_ground_state": ["r²SCAN single point, 3 runs (3 atoms): from 4 s (5×5×5 k-mesh) to 5 s (9×9×9 k-mesh) on 4 vCPUs (AMD EPYC), summing to 14 s.", "r²SCAN relaxation (3 atoms, 6×6×6 k-mesh, 5 steps): 6 s on 4 vCPUs (AMD EPYC).", "r²SCAN single point with band energies, 2 runs (3 atoms, 6×6×6 k-mesh): 4 s (bands at 16 k-points) and 5 s (bands at 47 k-points) on 4 vCPUs (AMD EPYC).", "r²SCAN+SOC single point with band energies (3 atoms, 5×5×5 k-mesh, bands at 9 k-points): 5 s on 4 vCPUs (AMD EPYC).", "Together these used 2.3 vCPU-minutes."]}}